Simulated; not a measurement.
{"formula": "CaIrGe2", "space_group": "Cmcm", "property": "relaxed structure and formation energy", "method": {"name": "r²SCAN", "program": "dft", "known_error": "On alloys and other crystals with few anions or none in our tests, it missed measured formation enthalpies by 0.05 eV per atom and volumes by 1.5% on average. Its competing phases and elements may have used any of our builds. Put on one zero, their energies agreed within 0.13 meV per atom in nine of ten, but about one magnetic run in fifty ended in another state."}, "notes": ["A learned potential took the relaxation's first steps, and DFT finished it. No distortion of lower symmetry was looked for, except any that an order of spins or orbitals brings, so the crystal may be unstable against one.", "The values with spin–orbit coupling rest on a further run, with no atom moved. All the others leave it out.", "The hull is built from a list of measured and predicted phases of these elements, in the same method. Most of those were relaxed by a learned potential and then loosely by DFT, which in a few left the potential's cell as it was.", "In our tests the cohesive energies of 22 transition metals missed by 0.4 eV per atom on average, and a compound carries its elements' errors in proportion.", "The states at the Fermi level are averaged over about 0.1 eV.", "The formation energy is relative to fcc Ca, fcc Ir and diamond Ge."], "values": {"formation_energy_eV_per_atom": -0.617, "energy_above_hull_meV_per_atom": 53, "cohesive_energy_eV_per_atom": 4.86, "band_gap_eV": 0.0, "states_at_fermi_level_per_eV_per_atom": 0.4, "unenhanced_sommerfeld_coefficient_mJ_per_K2_per_mol_of_atoms": 0.95, "density_g_per_cm3": 8.24, "volume_Å3_per_atom": 19.03, "magnetic_order": "none", "formation_energy_with_spin_orbit_eV_per_atom": -0.61, "band_gap_with_spin_orbit_eV": 0.0, "states_at_fermi_level_with_spin_orbit_per_eV_per_atom": 0.43, "dimensions_of_bonding": 3, "is_polar": false, "nearest_neighbours_Å": {"Ir–Ge": 2.55, "Ca–Ir": 2.96}, "neighbours": {"Ca": "3 Ir (1 at 2.96 and 2 at 3.14 Å), 10 Ge (4 at 3.06, 2 at 3.32 and 4 at 3.41 Å) and 2 Ca at 3.77 Å", "Ir": "6 Ge at 2.55 Å and 3 Ca (1 at 2.96 and 2 at 3.14 Å)", "Ge": "3 Ir at 2.55 Å, 3 Ge (1 at 2.82 and 2 at 2.99 Å) and 5 Ca (2 at 3.06, 1 at 3.32 and 2 at 3.41 Å) [1 more Ge at 3.34 Å]"}, "lowest_mixture_of_other_formulas": [{"formula": "CaIr2Ge2", "space_group": "I4/mmm", "share_of_atoms": 0.625, "formation_energy_eV_per_atom": -0.736, "structure_is_from": "the Materials Project"}, {"formula": "CaGe2", "space_group": "R-3m", "share_of_atoms": 0.375, "formation_energy_eV_per_atom": -0.56, "structure_is_from": "the Materials Project"}], "energy_above_that_mixture_meV_per_atom": 53}, "structure": {"cell": {"a": 4.074, "b": 10.708, "c": 6.98}, "sites": [["Ca", "4c", 0, 0.0665, 0.25], ["Ir", "4c", 0, 0.7896, 0.25], ["Ge", "8f", 0, 0.3472, 0.0483]], "relaxed_in": "r²SCAN", "before_relaxation": {"source": "a guess, made by putting other elements into another crystal's structure, and relaxing or resizing it with learned potentials", "space_group": "Cmcm", "cell": {"a": 4.06, "b": 10.581, "c": 7.013}, "sites": [["Ca", "4c", 0, 0.0693, 0.25], ["Ir", "4c", 0, 0.7913, 0.25], ["Ge", "8f", 0, 0.3506, 0.0487]]}}, "notes_on_the_results": {"notes": ["Another structure of this formula, one from OQMD in space group Immm, lies 29 meV per atom below the crystal. That structure has a formation energy of −0.646 eV per atom and 19.3 Å³ per atom, and is listed with 16 atoms in its primitive cell. On its own mesh of k-points, that structure's gap is zero in r²SCAN.", "The relaxed crystal is itself among the listed phases, one built by analogy with a form of CaIrSn₂.", "No lower state came from starting with parallel or opposed spins."]}, "run_times": {"relaxation_and_ground_state": ["The learned potential PET-MAD, first guess at the structure, which DFT may not use (8 atoms): 20 s on 4 vCPUs (Intel Xeon).", "r²SCAN single point, 7 runs (8 atoms): from 9 s (240 k-points, light settings) to 60 s (240 k-points, spin-polarised, light settings) on 4 vCPUs (Intel Xeon), summing to 3.1 min.", "r²SCAN single point, 4 runs (16 atoms, spin-polarised, light settings): from 11 s (120 k-points) to 17 s (150 k-points) on 16 vCPUs, summing to 55 s.", "r²SCAN relaxation (8 atoms, 240 k-points, 7 steps): 8 s on 16 vCPUs (AMD EPYC).", "r²SCAN single point with band energies (8 atoms, 300 k-points, bands at 244 k-points): 10 s on 16 vCPUs (AMD EPYC).", "r²SCAN single point with density of states (8 atoms, 144 k-points, 1,152-point k-mesh for the density of states): 10 s on 16 vCPUs (Intel Xeon).", "r²SCAN+SOC single point with density of states (8 atoms, 144 k-points, 1,152-point k-mesh for the density of states): 25 s on 16 vCPUs (AMD EPYC).", "Together these used 42 vCPU-minutes."]}}